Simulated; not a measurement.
{"formula": "MnRh2Se4", "space_group": "Fd-3m", "property": "Bader charges", "method": {"name": "r²SCAN, with Bader's analysis of the density", "program": "our DFT code", "known_error": "In our tests on over 100 crystals, our DFT code's and VASP's mean charges of an element differed by 0.01 e in the median, and by about 0.3 e at most, in perchlorates, where our DFT code's match a calculation with all the electrons."}, "notes": ["A Bader charge is not an oxidation state: in a salt it's usually smaller, and in an alloy it also counts how the atoms share the space.", "Our own script averages the atoms' charges, and gives any maximum of the density on a bond between two like atoms of a non-metal or metalloid to those atoms.", "The remaining notes are on the crystal's structure and ground state.", "r²SCAN can choose the wrong magnetic order, or give one to a crystal that really has none."], "caution": "The crystal's structure or ground state is in some doubt; see the notes after the results.", "values": {"mean_charges_e": {"Mn": 1.08, "Rh": 0.38, "Se": -0.46}, "mean_basin_volumes_Å3": {"Mn": 15.9, "Rh": 15.5, "Se": 24.6}}, "structure": {"origin_choice": 2, "cell": {"a": 10.517}, "sites": [["Mn", "8a", 0.125, 0.125, 0.125], ["Rh", "16d", 0.5, 0.5, 0.5], ["Se", "32e", 0.2632, 0.2632, 0.2632]], "relaxed_in": "r²SCAN", "starting_structure": "a calculated one from the Alexandria database"}, "ground_state": {"method": "r²SCAN", "program": "our DFT code", "energy_above_hull_meV_per_atom": 0, "magnetic_order": "antiferromagnetic"}, "notes_on_the_results": {"notes": ["The remaining notes are on the crystal's structure and ground state.", "Without a U, the gap in r²SCAN of a compound with moments on an open d shell can be several times too narrow."]}, "run_times": {"this_property": ["Our DFT code, r²SCAN single point with Bader charges (14 atoms, 5×5×5 k-mesh, spin-polarised): 56 s on 4 vCPUs (AMD EPYC)."]}}